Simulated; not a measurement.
{"formula": "AgInS2", "space_group": "Pna2_1", "property": "point defect", "of": {"defect": "Mg on In's site"}, "method": {"name": "r²SCAN supercell at one k-point, searched from several starting structures in PBEsol, corrected for its size, and set against HSE06's band edges", "program": "VASP 6.6.1, with our DFT code for the band edges and the permittivity, and pydefect 0.10.1 for the correction", "known_error": "Twenty-four acceptors' levels were 0.26 eV from measured ones on average, and mostly too deep, and localised holes were up to 0.8 eV too deep; formation energies were 0.5 eV off for Schottky and Frenkel pairs, nearly all in halides, and a like calculation of neutral oxygen vacancies was 0.8 eV off."}, "notes": ["Charges from +1 to −1 were calculated, in a supercell of 48 atoms whose images lie 9.8 Å apart. There, at one mean-value k-point, away from Γ, VASP relaxed eight defect structures with PBEsol, and then, with r²SCAN, the best at each charge that the defect held. A relaxation stops, often at its first step in the second functional, once it is predicted to gain under 4 meV more in the first or 8 meV in the second, and that gain is counted. One that runs out of steps may have up to 50 meV left. The size correction (after Kumagai and Oba) uses a static permittivity of 9.1 to 9.7 by axis.", "The remaining notes are on the crystal's structure and ground state.", "r²SCAN puts Cu's and Ag's filled d levels too high, so such a compound's gap is typically 0.6 to 1.1 eV too narrow, and can close."], "caution": "Some of these results are doubtful; see the notes after them.", "structure": {"cell": {"a": 7.049, "b": 8.297, "c": 6.744}, "sites": [["Ag", "4a", 0.0883, 0.124, 0], ["In", "4a", 0.0771, 0.6258, -0.0046], ["S", "4a", 0.0719, 0.6217, 0.3637], ["S", "4a", 0.0892, 0.1285, 0.3786]], "relaxed_in": "r²SCAN", "starting_structure": "a measured one from the Crystallography Open Database"}, "values": {"host_band_gap_eV": 1.6, "stable_charges": [1, 0, -1], "transition_levels": [{"charges": "+1/0", "above_valence_band_eV": null, "below_conduction_band_eV": null}, {"charges": "0/-1", "above_valence_band_eV": 0.11, "below_conduction_band_eV": 1.49}], "formation_energy_with_fermi_level_at_valence_band_top_eV": {"+1": 1.06, "0": 1.14, "-1": 1.25}, "formation_energy_with_fermi_level_in_mid_gap_eV": 0.45, "growth_for_these_energies": {"favours_the_defect": "most", "chemical_potentials_from_elements_at_0_K_eV": {"Mg": -3.32, "In": -2.06}, "in_equilibrium_with": ["solid Ag₂S from the Materials Project", "solid AgS₂ (structure by analogy)", "solid MgS from the Materials Project"]}, "unpaired_electrons": {"+1": 0, "0": 1, "-1": 0}}, "ground_state": {"method": "r²SCAN", "program": "our DFT code", "energy_above_hull_meV_per_atom": 0, "magnetic_order": "none"}, "notes_on_the_results": {"notes": ["Aligned by the mean electrostatic potential, HSE06's valence-band top lies 0.47 eV below r²SCAN's, and its conduction-band bottom 0.18 eV above r²SCAN's, whose gap is 0.96 eV with the supercell's settings. Unless it is said below, a deep level stays put while those edges move, so its depth changes by that edge's shift.", "The level (+1/0) isn't settled, since if the localised hole comes out too deep, it comes out too near the valence band. The crossing (+1/−1) doesn't depend on that, and lies 0.10 eV above the valence-band top. At the level (0/−1) the hole is localised on and around one S (one with 2 Ag, 1 In and 1 Mg neighbours), though it is at the point of spreading. Its energy is taken from the orbital that it empties, in the distorted cell with that orbital filled, since r²SCAN would spread it out, and moves with the valence-band top from r²SCAN to HSE06. In our tests holes that spread this far over their neighbours came out 0.2 to 0.3 eV too deep in a cell of the usual size. So this acceptor may really be shallow.", "At a charge of −1, it has 4 S at 2.43 Å, where In had 4 S at 2.48 Å. At a charge of +1, it has 4 S at 2.34 to 2.52 Å, where In had 4 S at 2.48 Å, and lies 0.6 Å off the site, and 2 S atoms have moved 1.1 Å off their sites. At a charge of 0 the defect has the localised hole. 25% of its orbital is on one S, with 29% in all on two Ag nearby. The S's bond to Mg, of 2.43 Å, lengthens by 0.15 Å, its bond to In, of 2.44 Å, lengthens by 0.12 Å, and its 2 bonds to Ag, of 2.54 Å, lengthen by between 0.11 and 0.23 Å.", "These further numbers aren't settled. The distortion that traps the hole costs 0.38 eV, so that its light would peak at 1.12 eV.", "These numbers aren't settled, and are only for information. Counted from the valence-band top, the runs put the level (+1/0) at 0.09 eV.", "With the Fermi level less than 0.35 eV below the conduction-band bottom its energy is below zero, so it would form until it had pushed the Fermi level back.", "The charge 0 is stable by only 0.01 eV, which is within this method's error, so it may not be stable at all. This Mg has no valence electron left to give once the defect's charge is −1, so at +1 the further holes are on the host's atoms, some of which may have formed a new bond. Only the nearest neighbours are listed, so longer bonds may be left out.", "Another form of this crystal is 1 meV per atom lower, so this one may be unstable to a distortion that this supercell can't hold."]}, "run_times": {"this_property": ["Our DFT code, r²SCAN single point (16 atoms, 36 k-points): 14 s on 4 vCPUs (AMD EPYC).", "Our DFT code, HSE06 single point (16 atoms, 54 k-points): 3.7 min on 16 vCPUs (AMD EPYC).", "Our DFT code, r²SCAN single point with band energies (16 atoms, 54 k-points, bands at 4 k-points): 22 s on 4 vCPUs (AMD EPYC).", "Our DFT code, r²SCAN DFPT Γ-point phonons, permittivity and Born charges with their ground state (16 atoms, 72 k-points, 294-point k-mesh for the density and further k-points of its own for the field's response): 3.9 min on 16 vCPUs (AMD EPYC).", "pydefect, finite-size charge corrections, 10 runs: 2 to 3 s each on 4 vCPUs (AMD EPYC), summing to 22 s.", "Its runs, timed or not, include those on the perfect crystal, and any on an element, but not those behind its hull of competing phases."]}}